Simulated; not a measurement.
{"material": "amorphous Si₇₂Zn₂₈ oxide", "family": "silicate glasses and oxynitrides", "design": {"base": "Si", "second": "Zn", "second_percent": 28, "third": null, "third_percent": 0, "fourth": null, "fourth_percent": 0, "nitrogen": 0}, "nominal_atomic_percent": {"O": 63.24, "Si": 26.47, "Zn": 10.29}, "method": "One cell of this glass, which learned potentials quenched from the melt and DFT then relaxed. One cell's values scatter about the glass's. Springs kept the hot anions from pairing. So fast a quench leaves more disorder than a real glass has, and the composition may really crystallise or unmix. VASP then calculated the cells in r²SCAN+rVV10 at one k-point, without spin. A cell counts as relaxed if no force is over 0.15 eV/Å. A learned potential proposes how the ions follow a strain or a field, and directions in which it slides are pinned. That can leave one cell's modulus a fifth too high. The moduli are Voigt's averages, an upper bound. Neighbours are counted within 1.32 times the cation's usual distance to its three nearest anions, and their means are over the cations. The mean bond length averages each kind of bond's median. The formation energy is from the elements' crystals and molecules, whose runs had their own cutoff and k-meshes, with no correction. The electrons' responses are plain r²SCAN's. The spectrum is of independent electrons on a finer mesh, with the empty bands raised by HSE06's shift. Tauc's line is fitted where α is 30,000 to 200,000 per cm, and no gap is given where it ends well below the cells' lowest transitions. The index is at 633 nm, from ε∞ in a finite field, with that spectrum's dispersion.", "check_against_measurements": {"summary": "Against measurements on dense films and bulk glasses of oxides and oxynitrides, this method's mean error, and its root-mean-square error in a change, were: density 1% low and 5% (45 cases); Young's modulus 18% low and 21% (29 cases); index 1% high and 3% (34 cases); dielectric constant κ 3% low and 37% (76 cases); Tauc gap 13% low and 23% (31 cases, and 1 with no value). Over amorphous materials of all sorts, they were 1% high and 2% for 50 bond lengths, and 1% high and 13% for 53 coordination numbers. No formation energy or thermal conductivity was compared.", "properties": {"density": {"bar": "met", "least_change_taken_as_resolved": "12%"}, "Young's modulus": {"bar": "missed, with an error in a change of 21% (23% among films), against a bar of 11% and 64% for predicting no change", "least_change_taken_as_resolved": "26%"}, "refractive index": {"bar": "missed, with an error in a change of 4.1% among films, against a bar of 3.5% and 19% for predicting no change", "least_change_taken_as_resolved": "7%"}, "dielectric constant κ": {"bar": "missed, with an error in a change of 37% (45% among films), against a bar of 15% and 90% for predicting no change", "least_change_taken_as_resolved": "57%"}, "Tauc gap": {"bar": "missed, with an error in a change of 23%, against a bar of 9% and 39% for predicting no change", "least_change_taken_as_resolved": "26%"}, "mean bond length": {"bar": "missed, with an error in a change of 2.7% among films, against a bar of 2% and 22% for predicting no change", "least_change_taken_as_resolved": "4%"}, "mean coordination number": {"bar": "missed, with an error in a change of 13% (15% among films), against a bar of 10% and 69% for predicting no change", "least_change_taken_as_resolved": "17%"}}}, "atoms_in_the_cell": {"O": 62, "Si": 26, "Zn": 10}, "density_g_per_cm3": 2.92, "youngs_modulus_gpa": 68.471, "mean_coordination": 4.056, "mean_bond_length_angstrom": 1.722, "formation_energy_ev_per_atom": -2.671, "static_dielectric_constant": 5.996, "refractive_index": 1.564, "tauc_gap_ev": 5.068, "bulk_modulus_gpa": 37.487, "shear_modulus_gpa": 28.635, "electronic_dielectric_constant": 2.413, "hse06_gap_between_levels_at_gamma_ev": 5.258, "failures": [], "structure_from_the_learned_potential": {"cubic_cell_side_angstrom": 11.153, "positions_angstrom": {"O": [[5.541, 8.562, 4.065], [0.139, 8.158, 7.792], [9.654, 11.042, 3.102], [4.378, 8.782, 8.973], [6.181, 3.375, 0.79], [1.167, 3.762, 10.511], [10.806, 0.868, 5.436], [0.312, 3.502, 6.18], [3.642, 3.711, 0.138], [0.687, 9.561, 2.02], [5.534, 10.165, 1.152], [1.869, 3.81, 2.009], [10.951, 5.199, 2.889], [8.167, 3.754, 10.18], [5.555, 11.079, 8.622], [7.899, 4.844, 6.642], [9.156, 8.974, 8.957], [4.352, 10.843, 3.353], [5.083, 2.09, 9.927], [4.132, 5.877, 2.037], [4.288, 1.844, 7.435], [8.511, 0.317, 9.863], [8.074, 10.101, 1.226], [0.097, 7.687, 3.806], [0.494, 2.676, 3.791], [8.324, 1.278, 4.838], [8.656, 2.614, 1.38], [4.886, 6.153, 5.103], [2.238, 9.779, 10.118], [2.282, 7.3, 9.042], [10.452, 2.805, 9.115], [7.986, 5.234, 1.15], [1.809, 9.513, 4.43], [2.02, 5.904, 0.512], [4.01, 9.918, 5.8], [10.098, 6.404, 9.463], [6.66, 9.248, 10.155], [2.415, 7.652, 2.586], [6.728, 6.308, 3.19], [7.306, 7.273, 5.451], [6.478, 8.888, 7.5], [2.126, 1.726, 5.807], [1.666, 10.383, 6.94], [9.135, 7.181, 2.434], [6.875, 2.185, 7.958], [9.503, 5.994, 4.845], [6.562, 0.92, 2.809], [6.007, 2.481, 4.966], [1.061, 5.865, 7.041], [6.315, 10.877, 5.097], [10.43, 9.939, 11.012], [9.036, 7.209, 7.135], [3.596, 7.885, 0.188], [6.957, 7.768, 1.054], [4.453, 1.438, 1.271], [9.362, 10.009, 5.632], [1.824, 2.024, 8.436], [1.011, 1.1, 10.614], [2.83, 3.969, 6.879], [2.415, 7.927, 6.431], [10.749, 10.971, 8.558], [1.863, 4.841, 4.532]], "Si": [[9.51, 0.186, 4.657], [5.503, 1.504, 8.488], [2.195, 4.299, 0.485], [7.771, 3.7, 0.612], [1.514, 4.605, 6.187], [3.094, 6.845, 1.319], [0.94, 4.132, 3.258], [5.039, 10.006, 4.581], [8.41, 6.195, 6.036], [9.862, 7.604, 8.475], [0.748, 2.393, 9.716], [3.123, 8.44, 9.889], [10.192, 6.512, 3.494], [1.276, 8.633, 3.182], [4.854, 2.664, 0.252], [0.628, 2.134, 5.312], [6.026, 7.049, 4.452], [9.672, 10.398, 9.659], [6.816, 9.322, 0.587], [5.824, 9.497, 8.791], [6.744, 1.187, 4.456], [7.65, 6.601, 1.908], [2.813, 2.359, 7.163], [2.481, 9.466, 5.91], [1.53, 7.307, 7.624], [5.198, 0.271, 2.093]], "Zn": [[1.064, 10.518, 0.356], [10.878, 10.107, 6.864], [1.553, 11.043, 8.828], [9.787, 4.602, 9.543], [6.86, 3.354, 6.382], [8.426, 0.819, 1.705], [7.88, 9.132, 6.426], [3.707, 5.591, 3.818], [8.485, 2.064, 9.218], [9.869, 9.55, 1.714]]}}, "structure_relaxed_by_dft": {"cubic_cell_side_angstrom": 11.055, "positions_angstrom": {"O": [[5.446, 8.437, 4.029], [0.108, 8.16, 7.796], [9.628, 10.897, 2.962], [4.275, 8.679, 8.822], [6.112, 3.396, 0.873], [1.111, 3.808, 10.414], [10.745, 0.814, 5.354], [0.278, 3.455, 6.124], [3.604, 3.706, 0.039], [0.738, 9.429, 2.009], [5.431, 10.045, 1.076], [1.886, 3.77, 1.977], [10.817, 5.136, 2.81], [8.033, 3.748, 10.087], [5.465, 10.972, 8.577], [7.845, 4.773, 6.624], [8.999, 8.969, 8.922], [4.291, 10.739, 3.295], [5.206, 2.136, 9.837], [4.153, 5.765, 2.018], [4.294, 1.902, 7.381], [8.472, 0.408, 10.062], [7.979, 9.86, 1.198], [0.155, 7.58, 3.788], [0.484, 2.63, 3.727], [8.301, 1.277, 4.686], [8.601, 2.535, 1.34], [4.825, 6.032, 5.113], [2.231, 9.717, 10.093], [2.203, 7.211, 9.042], [10.329, 2.829, 9.01], [8.01, 5.161, 1.194], [1.792, 9.461, 4.449], [2.003, 5.911, 0.559], [4.002, 9.877, 5.78], [9.975, 6.421, 9.49], [6.551, 9.068, 10.021], [2.52, 7.6, 2.648], [6.676, 6.176, 3.211], [7.245, 7.2, 5.418], [6.397, 8.826, 7.36], [2.148, 1.736, 5.748], [1.649, 10.346, 6.944], [9.04, 7.172, 2.442], [6.913, 2.06, 7.809], [9.445, 5.935, 4.833], [6.506, 0.891, 2.676], [5.962, 2.44, 4.847], [0.962, 5.845, 6.991], [6.321, 10.747, 4.965], [10.375, 9.822, 10.948], [8.956, 7.147, 7.126], [3.643, 7.82, 0.203], [6.788, 7.594, 1.043], [4.369, 1.428, 1.2], [9.288, 9.895, 5.501], [1.815, 2.052, 8.378], [0.977, 1.139, 10.55], [2.784, 3.999, 6.83], [2.393, 7.886, 6.449], [10.567, 10.965, 8.504], [1.806, 4.814, 4.481]], "Si": [[9.467, 0.159, 4.506], [5.511, 1.49, 8.398], [2.181, 4.309, 0.463], [7.709, 3.654, 0.631], [1.449, 4.595, 6.135], [3.139, 6.795, 1.348], [0.917, 4.088, 3.198], [4.99, 9.908, 4.521], [8.351, 6.136, 6.026], [9.731, 7.6, 8.47], [0.721, 2.425, 9.631], [3.082, 8.363, 9.832], [10.112, 6.451, 3.471], [1.33, 8.55, 3.198], [4.829, 2.682, 0.239], [0.639, 2.102, 5.249], [5.952, 6.938, 4.45], [9.567, 10.346, 9.655], [6.692, 9.143, 0.552], [5.726, 9.381, 8.665], [6.726, 1.168, 4.301], [7.57, 6.509, 1.922], [2.808, 2.389, 7.109], [2.472, 9.423, 5.925], [1.47, 7.263, 7.612], [5.125, 0.257, 2.017]], "Zn": [[1.068, 10.489, 0.439], [10.746, 10.095, 6.805], [1.5, 10.961, 8.812], [9.658, 4.619, 9.502], [6.843, 3.284, 6.256], [8.416, 0.696, 1.329], [7.753, 9.107, 6.234], [3.679, 5.466, 3.792], [8.432, 2.066, 9.128], [9.786, 9.309, 1.726]]}}, "run_times": ["melt and quench on the learned potential PET-MAD-S 1.6 (with VASP's single points, to correct its pressure), 6 runs (98 to 100 atoms): 4,574 to 8,968 s each on 4 vCPUs (AMD EPYC, Intel Xeon).", "r²SCAN+rVV10 relaxation in VASP, 6 runs (98 to 100 atoms): 707 to 2,883 s each on 16 vCPUs (AMD EPYC, Intel Xeon).", "r²SCAN response to a field in VASP, 4 runs (98 atoms): 687 to 1,874 s each on 16 vCPUs (AMD EPYC, Intel Xeon).", "r²SCAN response to a field in VASP (again, by damped steps, as the Born charges had missed their sum rule) (98 atoms): 3,230 s on 16 vCPUs (AMD EPYC).", "r²SCAN+rVV10 force constants in VASP, 4 runs (98 atoms): 1,081 to 1,593 s each on 16 vCPUs (AMD EPYC, Intel Xeon).", "r²SCAN+rVV10 elastic constants in VASP, 6 runs (98 to 100 atoms): 1,708 to 3,886 s each on 16 vCPUs (AMD EPYC, Intel Xeon).", "HSE06 levels in VASP, 4 runs (98 atoms): 146 to 299 s each on 16 vCPUs (AMD EPYC).", "r²SCAN optical spectrum in VASP, 4 runs (98 atoms): 628 to 1,412 s each on 16 vCPUs (AMD EPYC)."]}